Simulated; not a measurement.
{"what": "The passage of one F atom through graphene with a six-atom hole (one ring).", "series": ["Non-metal atoms through graphene with a six-atom hole (one ring) (the atom changes)", "F atoms through openings in graphene (the opening changes)", "F atoms through sheets with a six-atom hole (one ring) (the sheet changes)"], "method": "Plane-wave PAW DFT in VASP 6.6.1, with Gaussian smearing of 0.05 eV, and a correction of the energy for the cell's dipole. Structures, and every value that names no other method, are from r²SCAN+rVV10 on a shifted 2×2 k-mesh, at its own lattice constant. Structures, paths and vibrations are on quicker settings (450 eV, coarser grids and softer datasets), and the values under energies are single points at 500 eV. At each minimum and top the next lower total moment was tried too. So was the next higher, if the free guest and the empty sheet have that much, if moments were opposed, or if the gap for turning a spin was under 1.2 eV. Where a low-lying state had two or more unpaired electrons on separate atoms, one start with those opposed was tried as well. The values of HSE06+D3(BJ), rev-vdW-DF2, RPBE+D3(0) are single points at those structures, from r²SCAN+rVV10's lowest spin state and any of another total within 0.4 eV, and not their own minima or saddles. D3 is added by the library dftd3, with no three-body term. Each value under energies includes the change that r²SCAN+rVV10 gave on a shifted 4×4 k-mesh. The periodic cell is neutral, with one guest, and the sheet free-standing, with no substrate or field. Spin is collinear, with no spin–orbit coupling. Energies are static, with no zero-point or thermal terms, except where they say so.", "search": "The learned potential PET-MAD-S 1.6 proposed the structures: it dropped the atom on up to ten spots of each face (or of one, where they're alike) and put it at 16 random places in the sheet, all within 3.4 Å of the defect's middle. The minima and tops given here were then relaxed in r²SCAN+rVV10, with every atom free and the cell fixed, by our own optimiser. A hop's images were roughly relaxed across it, each with a spring to its proposed place, and its saddle was then converged with no spring. A saddle's order was tested only in the guest's own vibrations. The atom was also dropped into the widest channel in r²SCAN+rVV10 itself, and straight over the potential's best landing if that lay within the sheet and no other drop had reached it. The path is the lowest over all those hops, which may be joined through copies by symmetry. Hops that looked far lower than the highest weren't climbed. No path was tried on which the atom stays behind in place of one of the sheet's, or carries one away, so a lower route may exist.", "lab_check": "This kind missed its only measured barrier: r²SCAN+rVV10 gives 4.2 eV for H through flat graphene, four times the 1.0 eV that one lab infers for it (Sun et al., arXiv:1912.09220), perhaps of another process. H's binding to graphene is within 3% of a value inferred from its lifetime on graphite, and Si's bond in graphene's vacancy within 4% of its imaged length. Six of seven observed sites or moments are right. The exception is H on h-BN, which is seen on B in a thin film, and here rests unbonded. Nothing is checked for the chalcogenides, or for a barrier at a defect.", "known_errors": "The search can miss a lower path or minimum. Two random cases that were searched again, harder and from another seed, gave the same within 1 meV, which is too few to say how often. The cell's size is still untested for atoms. The other functionals are at the main one's lattice constant, so part of their spread is strain. In graphene and h-BN, RPBE gains about 0.8 eV for each Å by which the sheet's bonds lengthen in all, which can be most of a low barrier, and rev-vdW-DF2 a third of that. ", "definitions": "A minimum counts if the guest has pulled none of the sheet's atoms from its place and lies within 4.2 Å of the defect's axis, or else only where no other was found. A landing is the lowest such one that an atom dropped from that side relaxed into, which can lie within the sheet, or any lower one on the paths at over 0.5 Å from the middle on that side, if the way from there has the same top. A barrier is the path's top over that landing, so it leaves out the energy to get away again afterwards. The binding energy is the free atom's and the empty sheet's, less that of the deepest minimum that counts, which needn't lie on the path. A height is over the sheet's middle plane, as that lies about the atom. ", "empty_sheet": {"cell": "C66", "lattice_constant_A": 2.456, "faces_are_alike": true, "widest_straight_channel_radius_to_the_nuclei_A": 2.92, "buckling_A": 0.0, "cell_moment_muB": 0, "largest_opposed_moments_in_the_atoms'_spheres_muB": {"r²SCAN+rVV10": [0.58, -0.58], "HSE06+D3(BJ)": [0.58, -0.58], "rev-vdW-DF2": [0.51, -0.51], "RPBE+D3(0)": [0.52, -0.52]}, "about": "It was relaxed from the lowest form that an earlier search, in our DFT code, had found from starts near the plain cut. One whose atoms have hopped to other sites could be lower.", "largest_move_as_the_opening_relaxed_A": 0.09}, "free_atom_moment_muB": {"r²SCAN+rVV10": 1.0, "HSE06+D3(BJ)": 1.0, "rev-vdW-DF2": 1.0, "RPBE+D3(0)": 1.0}, "outcome": "From above the atom relaxes as far as it does from below, so no barrier was found on the way in. What holds it back is the depth of its minimum. In r²SCAN+rVV10 the opening holds the atom 3.8 eV more tightly than the perfect sheet's face does, so getting away costs more than passing.", "energies": {"barrier_from_above_eV": {"r²SCAN+rVV10": 0.0}, "binding_energy_eV": {"r²SCAN+rVV10": 5.29, "HSE06+D3(BJ)": 5.29, "rev-vdW-DF2": 5.6, "RPBE+D3(0)": 5.18}, "deepest_minimum_over_half_a_molecule_of_F₂_eV": {"r²SCAN+rVV10": -4.45, "HSE06+D3(BJ)": -4.53, "rev-vdW-DF2": -4.43, "RPBE+D3(0)": -4.21}, "deepest_minimum_over_an_adatom_on_the_perfect_sheet_eV": {"r²SCAN+rVV10": -3.78, "HSE06+D3(BJ)": -4.05, "rev-vdW-DF2": -3.71, "RPBE+D3(0)": -3.65}}, "agreement": {"binding_energy": "The 4 functionals span 0.42 eV (8% of r²SCAN+rVV10's value), and agree on the sign."}, "landing_from_above": {"height_A": -0.01, "nearest_neighbours_A": {"C": [1.35]}, "moment_in_the_guest's_paw_sphere_muB": 0.04, "guest_bader_charge_e": -0.66, "largest_move_of_a_sheet_atom_A": 0.02, "cell_moment_muB": {"r²SCAN+rVV10": 1.0, "HSE06+D3(BJ)": 1.0, "rev-vdW-DF2": 1.0, "RPBE+D3(0)": 1.0}, "largest_opposed_moments_in_the_atoms'_spheres_muB": {"r²SCAN+rVV10": [0.59, -0.58], "HSE06+D3(BJ)": [0.59, -0.58], "rev-vdW-DF2": [0.53, -0.51], "RPBE+D3(0)": [0.54, -0.52]}}, "held_in_the_widest_channel": {"about": "In r²SCAN+rVV10 on the quicker settings, with the atom held at the height at which that is narrowest, and all else roughly relaxed on a spring. It needn't be a minimum or a saddle.", "over_the_free_atom_eV": -1.19}, "structures": {"about": "Cartesian positions in Å, from r²SCAN+rVV10, of the guest and then of 24 of the sheet's atoms about its way.", "cell": [[14.737, 0.0, 0.0], [-7.368, 12.762, 0.0], [0.0, 0.0, 14.0]], "empty": ["C -1.22 3.55 0.00", "C 0.00 2.92 0.00", "C -1.23 4.97 0.00", "C 2.46 -2.83 0.00", "C 2.53 -1.46 0.00", "C 2.53 1.46 0.00", "C 3.68 0.71 0.00", "C 1.22 3.55 0.00", "C 2.46 2.83 0.00", "C 1.23 4.97 0.00", "C 3.68 -0.71 0.00", "C -4.92 -1.42 0.00", "C -4.92 1.42 0.00", "C -3.68 0.71 0.00", "C -4.91 2.84 0.00", "C -2.46 -2.83 0.00", "C -1.22 -3.55 0.00", "C -3.68 -0.71 0.00", "C -2.53 -1.46 0.00", "C -2.53 1.46 0.00", "C -3.69 3.55 0.00", "C -2.46 2.83 0.00", "C 0.00 -2.92 0.00", "C 1.22 -3.55 0.00"], "landing_from_above": ["F -1.35 0.78 -0.02", "C -1.22 3.54 0.00", "C 0.01 2.94 0.00", "C -1.23 4.97 0.00", "C 2.46 -2.83 0.00", "C 2.53 -1.46 0.00", "C 2.53 1.47 0.00", "C 3.68 0.72 0.00", "C 1.23 3.56 0.00", "C 2.46 2.84 0.00", "C 1.23 4.98 0.00", "C 3.68 -0.71 0.00", "C -4.92 -1.42 -0.01", "C -4.92 1.42 0.00", "C -3.69 0.72 -0.01", "C -4.91 2.84 0.00", "C -2.47 -2.84 -0.01", "C -1.23 -3.55 0.00", "C -3.68 -0.72 -0.01", "C -2.54 -1.48 -0.01", "C -2.51 1.45 -0.01", "C -3.69 3.55 0.00", "C -2.47 2.84 -0.01", "C 0.00 -2.93 0.00", "C 1.22 -3.55 0.00"]}, "run_times": ["r²SCAN+rVV10 relaxations of the perfect sheet's unit in VASP, at eight lattice constants (2 atoms): 292 s on 8 vCPUs (AMD EPYC).", "r²SCAN+rVV10 relaxation in VASP, with any trials of other spin states, 6 runs (66 to 67 atoms): 1,574 to 15,489 s each on 16 vCPUs (AMD EPYC, Intel Xeon).", "a search for resting places and paths, by the learned potential PET-MAD-S 1.6 (67 atoms): 117 s on 8 vCPUs (AMD EPYC).", "r²SCAN+rVV10 relaxation of one image across its path, in VASP (67 atoms): 4,208 s on 16 vCPUs (AMD EPYC).", "single points in VASP, with any trials of other spin states, by r²SCAN+rVV10, rev-vdW-DF2, RPBE+D3(0), 2 runs (66 to 67 atoms): 6,444 to 11,301 s each on 16 vCPUs (AMD EPYC).", "single points in VASP, with any trials of other spin states, by r²SCAN+rVV10, HSE06+D3(BJ), 2 runs (66 to 67 atoms): 2,584 to 3,979 s each on 32 vCPUs (AMD EPYC).", "single points in VASP, with any trials of other spin states, by r²SCAN+rVV10, rev-vdW-DF2, RPBE+D3(0), 2 runs (1 to 2 atoms): 195 to 366 s each on 8 vCPUs (AMD EPYC).", "single points in VASP, with any trials of other spin states, by r²SCAN+rVV10, HSE06+D3(BJ), 2 runs (1 to 2 atoms): 161 to 342 s each on 8 vCPUs (AMD EPYC).", "single points in VASP, with any trials of other spin states, by r²SCAN+rVV10 (1 atoms): 207 s on 8 vCPUs (AMD EPYC).", "r²SCAN+rVV10 relaxation in VASP, with any trials of other spin states (2 atoms): 161 s on 8 vCPUs (Intel Xeon)."]}